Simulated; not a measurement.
{"formula": "C7H7NO5S", "space_group": "P-1", "property": "effective masses", "method": {"name": "r²SCAN+rVV10 without spin–orbit coupling or phonons, as the bare bands' conductivity masses, averaged over each edge's carriers at 300 K", "program": "The DFT code and BoltzTraP2 26.3.1"}, "notes": ["A carrier's mass is the harmonic mean over directions.", "The distance to the next band is the least at one k-point, among the states within 0.1 eV of the edge.", "Values are capped at 50 mₑ. A heavier mass is only rough, and the interpolation's noise can make it far too light.", "Coordinates of k are in the reciprocal axes of the conventional cell.", "The remaining notes are on the crystal's structure and ground state.", "In a crystal of molecules, the gap in r²SCAN+rVV10 was typically 35 to 45% narrower than by G₀W₀ in our tests."], "values": {"electron_mass_mₑ": 6.5, "electron_masses_by_direction_mₑ": {"at 14° from the normal to the ac plane": 3.0, "at 12° from a": 9.0, "normal to the ab plane": "over 50"}, "electron_density_of_states_mass_mₑ": 6.3, "effective_density_of_conduction_states_at_300_K_per_cm3": 3.9e+20, "conduction_bottom_at": "zone-boundary point k = (0, 0.5, 0)", "distance_to_the_next_conduction_band_eV": 0.07, "hole_mass_mₑ": 5.3, "hole_masses_by_direction_mₑ": {"at 11° from a": 2.0, "at 13° from the normal to the ac plane": 20, "normal to the ab plane": "over 50"}, "hole_density_of_states_mass_mₑ": 7.6, "effective_density_of_valence_states_at_300_K_per_cm3": 5.3e+20, "valence_top_at": "zone-boundary point k = (0, 0.5, 0)", "distance_to_the_next_valence_band_eV": 0.02}, "structure": {"cell": {"a": 6.391, "b": 8.002, "c": 9.17, "alpha": 77.97, "beta": 72.13, "gamma": 70.62}, "sites": [["C", "2i", 0.1616, 0.2588, 0.2287], ["C", "2i", 0.1861, 0.1333, 0.1366], ["C", "2i", 0.2022, 0.4225, 0.1675], ["C", "2i", 0.2565, 0.1771, 0.9781], ["C", "2i", 0.2692, 0.4617, 0.0079], ["C", "2i", 0.2991, 0.3389, 0.9113], ["C", "2i", 0.3172, 0.799, 0.5756], ["H", "2i", 0.1562, 0.0057, 0.1864], ["H", "2i", 0.1795, 0.5179, 0.2433], ["H", "2i", 0.2614, 0.9422, 0.543], ["H", "2i", 0.2975, 0.5903, 0.9596], ["H", "2i", 0.2895, 0.7684, 0.7004], ["H", "2i", 0.3509, 0.3669, 0.7872], ["H", "2i", 0.4967, 0.742, 0.5174], ["O", "2i", 0.1029, 0.2127, 0.3886], ["O", "2i", 0.1517, 0.7633, 0.3578], ["O", "2i", 0.2205, 0.5102, 0.562], ["O", "2i", 0.2491, 0.9036, 0.938], ["O", "2i", 0.3565, 0.0838, 0.7382], ["N", "2i", 0.2887, 0.046, 0.8776], ["S", "2i", 0.1579, 0.6988, 0.5147]], "relaxed_in": "r²SCAN+rVV10", "starting_structure": "a measured one from the Crystallography Open Database"}, "ground_state": {"method": "r²SCAN+rVV10", "program": "dft", "energy_above_hull_meV_per_atom": 394, "magnetic_order": "none"}, "notes_on_the_results": {"notes": ["Electrons, whose edge lies at the zone-boundary point k = (0, 0.5, 0): 2.95 mₑ at 14° from the normal to the ac plane, 9.00 at 12° from a and 71 normal to the ab plane, with a harmonic mean of 6.46. Their density-of-states mass, with all bands and valleys, is 6.26 mₑ. At the edge's own wavevector, the next band lies 0.35 eV higher. Among the states within 0.1 eV of the edge, that vertical distance falls to about 0.07 eV.", "Holes, whose edge lies at the zone-boundary point k = (0, 0.5, 0): 1.98 mₑ at 11° from a, 20.3 at 13° from the normal to the ac plane and 89 normal to the ab plane, with a harmonic mean of 5.31. Their density-of-states mass, with all bands and valleys, is 7.63 mₑ. At the edge's own wavevector, the next band lies 0.13 eV lower. Among the states within 0.1 eV of the edge, that vertical distance falls to about 0.02 eV."], "on_the_method": {"known_error": "We have no test on crystals of molecules or on bands as narrow as its electrons' and holes', whose masses depend strongly on the functional, and whose real carriers often hop as small polarons."}}, "run_times": {"this_property": ["r²SCAN+rVV10 single point with band energies, 5 runs (42 atoms, 24 k-points): from 13 s (bands at 71 k-points) to 41 s (bands at 320 k-points) on 16 vCPUs (AMD EPYC), summing to 2.4 min.", "BoltzTraP2, band interpolation and Boltzmann transport (42 atoms, 5 bands, 573 irreducible k-points): 8 s on 4 vCPUs (AMD EPYC).", "Together these used 38 vCPU-minutes."]}}